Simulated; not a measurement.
{"formula": "Ba2Pd2Cu", "space_group": "Immm", "property": "Bader charges", "method": {"name": "r²SCAN, with Bader's analysis of the density", "program": "our DFT code", "known_error": "In our tests on over 100 crystals, our DFT code's and VASP's mean charges of an element differed by 0.01 e in the median, and by about 0.3 e at most, in perchlorates, where our DFT code's match a calculation with all the electrons."}, "notes": ["A Bader charge is not an oxidation state: in a salt it's usually smaller, and in an alloy it also counts how the atoms share the space.", "Our own script averages the atoms' charges, and gives any maximum of the density on a bond between two like atoms of a non-metal or metalloid to those atoms.", "Electrons between the atoms, as in an electride, count as an atom's unless the density has a maximum there."], "values": {"mean_charges_e": {"Ba": 1.14, "Pd": -0.95, "Cu": -0.38}, "mean_basin_volumes_Å3": {"Ba": 27.3, "Pd": 25.8, "Cu": 21.5}}, "structure": {"cell": {"a": 4.622, "b": 5.749, "c": 9.61}, "sites": [["Ba", "4i", 0, 0, 0.3093], ["Pd", "4g", 0, 0.238, 0], ["Cu", "2b", 0, 0.5, 0.5]], "relaxed_in": "r²SCAN", "starting_structure": "a calculated one from the Alexandria database"}, "ground_state": {"method": "r²SCAN", "program": "our DFT code", "energy_above_hull_meV_per_atom": 51, "magnetic_order": "none"}, "run_times": {"this_property": ["Our DFT code, r²SCAN single point with Bader charges (5 atoms, 784 k-points): 24 s on 4 vCPUs (AMD EPYC)."]}}